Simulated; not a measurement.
{"series": "The slip by [0 0 1] on (1 1 0) in B2 crystals", "what_changes": "the crystal", "about": "These values are gathered from the members' own records, and the series may have further members that aren't given here. A pair of members is compared in the methods that have both. The methods disagree on it if two put it in opposite orders, each by more than any stated margin, and it's otherwise too close to tell if one is within that margin. Signs are counted likewise. A percentage is null where the mean size is within the margin. Agreement between methods doesn't show that they're right.", "quantities": [{"quantity": "the highest energy on the straight path, in mJ/m²", "methods_and_checks": [{"for": ["FeAl", "CoAl", "NiAl", "NiGa", "CuBe", "CuZn", "CuPd", "RuAl", "RuSi", "RuTi", "RuGa", "RhAl", "IrAl"], "about": "r²SCAN relaxed a member in the DFT code, with plane waves and PAW, and any other functional is a single point on that structure, scaled to its own volume but for HSE06 and TASK. The energy of slip hasn't been checked against measurements."}, {"for": ["CoFe"], "about": "The energy of slip hasn't been checked against measurements."}], "members": [{"member": "FeAl", "note": "The free path has a cusp or a jump between two of its points, so its true top may lie between them.", "r2SCAN": 1496.0, "PBEsol": 1582.0, "RPBE": 1369.0, "LDA": 1638.0}, {"member": "CoAl", "r2SCAN": 2238.0, "PBEsol": 1990.0, "RPBE": 1768.0, "LDA": 2041.0}, {"member": "CoFe"}, {"member": "NiAl", "r2SCAN": 1449.0, "PBEsol": 1314.0, "RPBE": 1166.0, "LDA": 1338.0}, {"member": "NiGa", "r2SCAN": 779.0, "PBEsol": 745.0, "RPBE": 578.0, "LDA": 749.0}, {"member": "CuBe", "note": "The free path has a cusp or a jump between two of its points, so its true top may lie between them.", "r2SCAN": 1232.0, "PBEsol": 1219.0, "RPBE": 1032.0, "LDA": 1279.0}, {"member": "CuZn", "r2SCAN": 1022.0, "PBEsol": 1008.0, "RPBE": 793.0, "LDA": 1050.0}, {"member": "CuPd", "note": "The free path has a cusp or a jump between two of its points, so its true top may lie between them.", "r2SCAN": 953.0, "PBEsol": 1067.0, "RPBE": 833.0, "LDA": 1116.0}, {"member": "RuAl", "note": "r²SCAN gave atoms moments of up to 0.39 μB, though the host isn't a magnet. It tends to overstate metals' magnetism. The free path has a cusp or a jump between two of its points, so its true top may lie between them.", "r2SCAN": 1130.0, "PBEsol": 1235.0, "RPBE": 1058.0, "LDA": 1255.0}, {"member": "RuSi", "r2SCAN": 1303.0, "PBEsol": 1400.0, "RPBE": 1154.0, "LDA": 1417.0}, {"member": "RuTi", "r2SCAN": 2234.0, "PBEsol": 2182.0, "RPBE": 1955.0, "LDA": 2183.0}, {"member": "RuGa", "note": "r²SCAN gave atoms moments of up to 0.41 μB, though the host isn't a magnet. It tends to overstate metals' magnetism.", "r2SCAN": 724.0, "PBEsol": 847.0, "RPBE": 682.0, "LDA": 850.0}, {"member": "RhAl", "r2SCAN": 1561.0, "PBEsol": 1518.0, "RPBE": 1293.0, "LDA": 1550.0}, {"member": "IrAl", "note": "The free path has a cusp or a jump between two of its points, so its true top may lie between them.", "r2SCAN": 1998.0, "PBEsol": 1861.0, "RPBE": 1620.0, "LDA": 1866.0}]}, {"quantity": "the highest energy on the path that relaxes sideways, in mJ/m²", "methods_and_checks": [{"for": ["FeAl", "NiAl", "NiGa", "CuBe", "CuZn", "CuPd", "RuAl", "IrAl"], "about": "r²SCAN relaxed a member in the DFT code, with plane waves and PAW, and any other functional is a single point on that structure, scaled to its own volume but for HSE06 and TASK. The energy of slip hasn't been checked against measurements."}, {"for": ["CoFe"], "about": "The energy of slip hasn't been checked against measurements."}], "members": [{"member": "FeAl", "note": "The free path has a cusp or a jump between two of its points, so its true top may lie between them.", "r2SCAN": 780.0, "PBEsol": 837.0, "RPBE": 743.0, "LDA": 882.0}, {"member": "CoFe"}, {"member": "NiAl", "r2SCAN": 804.0, "PBEsol": 749.0, "RPBE": 653.0, "LDA": 776.0}, {"member": "NiGa", "r2SCAN": 402.0, "PBEsol": 368.0, "RPBE": 280.0, "LDA": 375.0}, {"member": "CuBe", "note": "The free path has a cusp or a jump between two of its points, so its true top may lie between them.", "r2SCAN": 749.0, "PBEsol": 727.0, "RPBE": 648.0, "LDA": 755.0}, {"member": "CuZn", "r2SCAN": 443.0, "PBEsol": 424.0, "RPBE": 339.0, "LDA": 440.0}, {"member": "CuPd", "note": "The free path has a cusp or a jump between two of its points, so its true top may lie between them.", "r2SCAN": 438.0, "PBEsol": 470.0, "RPBE": 375.0, "LDA": 488.0}, {"member": "RuAl", "note": "r²SCAN gave atoms moments of up to 0.39 μB, though the host isn't a magnet. It tends to overstate metals' magnetism. The free path has a cusp or a jump between two of its points, so its true top may lie between them.", "r2SCAN": 1025.0, "PBEsol": 1036.0, "RPBE": 914.0, "LDA": 1059.0}, {"member": "IrAl", "note": "The free path has a cusp or a jump between two of its points, so its true top may lie between them.", "r2SCAN": 854.0, "PBEsol": 778.0, "RPBE": 663.0, "LDA": 774.0}]}]}